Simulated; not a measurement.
{"formula": "VIrSn", "space_group": "F-43m", "property": "large polarons", "method": {"name": "r²SCAN, by Fröhlich's model and Feynman's solution of it, from the band masses, the Born charges and the vibrations at Γ", "program": "dft", "known_error": "In our tests on six simple semiconductors and halides, the electrons' coupling lay within 20% of the value that follows from measurements in five (listed by Devreese, arXiv:cond-mat/0004497) and was half of it in CuCl (whose measured phonon we took from memory), and holes, edges of d or f bands and compounds of Pb, Bi or Po weren't tested."}, "notes": ["Spin–orbit coupling is left out. Where an edge is made of the levels of Ir or Sn, other than s levels, it can change that carrier's mass severalfold, and the other values change with the mass.", "Masses are in electron masses, at the polar phonons' energy from each band edge, and α is the Fröhlich coupling. The model leaves out short-range forces, which can trap a carrier whatever its α.", "The remaining notes are on the crystal's structure and ground state.", "In an intermetallic compound, boride, carbide or silicide of a transition metal, the gap in r²SCAN can be too wide as well as too narrow."], "caution": "Some of these results are doubtful; see the notes after them.", "values": {"electron_frohlich_coupling": 0.198, "electron_polaron_binding_meV": 6.1, "electron_polaron_mass_m_e": 0.47, "hole_frohlich_coupling": 0.283, "hole_polaron_binding_meV": 8.7, "hole_polaron_mass_m_e": 1.1, "mean_longitudinal_polar_phonon_meV": 31}, "structure": {"cell": {"a": 6.05}, "sites": [["V", "4a", 0, 0, 0], ["Ir", "4c", 0.25, 0.25, 0.25], ["Sn", "4b", 0.5, 0.5, 0.5]], "relaxed_in": "r²SCAN", "starting_structure": "a calculated one from the Alexandria database"}, "ground_state": {"method": "r²SCAN", "program": "dft", "energy_above_hull_meV_per_atom": 40, "magnetic_order": "none"}, "notes_on_the_results": {"notes": ["ε∞ is 27.54 and ε₀ is 44.1, and 1/ε∞ − 1/ε₀, as a mean over directions, is 0.0136. The longitudinal polar modes that screen most lie at about 31 meV.", "Electrons, at X: the conductivity mass is 0.45, and α uses ⟨√m⟩² = 0.48. Summed over the polar modes, α is 0.20, and with a mean phonon of 31 meV the length √(ħ/2mω) is 16.1 Å. The polaron is bound by 6.1 meV, and its mass is 0.47. By direction and band, the masses run from about 0.34 to 1.1 or more, so one mass stands for them only roughly.", "Holes, at L: the conductivity mass is 1.0, and α uses ⟨√m⟩² = 0.97, over 2 bands. Summed over the polar modes, α is 0.28, and with a mean phonon of 31 meV the length √(ħ/2mω) is 11.3 Å. The polaron is bound by 8.7 meV, and its mass is 1.1. Another valley at W, 0.05 eV further from the gap, is left out.", "With so narrow a calculated gap, ε∞ and a light band's mass can be far off, and the polarons' values with them."]}, "run_times": {"this_property": ["r²SCAN DFPT Γ-point phonons, permittivity and Born charges with their ground state (3 atoms, 432 k-points, further k-points of its own for the field's response): 33 s on 4 vCPUs (Intel Xeon).", "r²SCAN single point with band energies, 5 runs (3 atoms, 432 k-points): from 4 s (bands at 17 k-points) to 7 s (bands at 35 k-points) on 4 vCPUs (Intel Xeon), summing to 29 s.", "Together these used 4.1 vCPU-minutes."]}}